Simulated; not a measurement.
{"material": "amorphous Sc₀.₈Ho₀.₂O₁.₀₉N₀.₂₇ on monolayer WSe₂", "family": "amorphous insulators on monolayer channels", "design": {"channel": "WSe2", "host": "Sc", "guest": "Ho", "share": 0.2, "nitrogen": 0.2}, "what": "one cell of amorphous Sc₀.₈Ho₀.₂O₁.₀₉N₀.₂₇", "formula": "Ho9Sc36N13O48", "method": "Quenched from the melt with the learned potential PET-MAD, which also gave the vibrations, and relaxed with its cell in r²SCAN (our DFT code). The gap with vibrations is from one snapshot, so its difference from the gap at rest is noisy. A gap is at Γ. It passes over one filled level for every 20 anions, and up to as many empty ones that are spread over fewer than ten atoms. Our DFT code is version 0.2.0, and VASP is version 6.6.1, in our patched build r10. PET-MAD gives forces in two ways, as the gradient of its energy and by a quicker direct prediction, which needn't agree with it. This cell was quenched with the gradient, and the glasses in the method's own check against measurements with the direct forces. The optical permittivity is from r²SCAN in VASP.", "check_against_measurements": {"summary": "This method failed its check, against 20 barriers for holes by photoemission on MoS₂ and WS₂ of one or more layers. A change of insulator was 1.31 eV off (root mean square), where 0.5 was allowed and predicting no change gives 1.28. The values were 1.0 eV off, and the worst, one each of TiO₂ and ZnO, 2.5 eV. Three changes of channel on silica were 0.95 eV off, against 0.57. Six conduction edges by internal photoemission were from 0.4 eV too low to 1.4 eV too high. These figures are from before hydrogen was tethered to the anions in the melt. The channel's gap, which the barrier for electrons subtracts, is unchecked, as are the density, the permittivity and the bonds.", "properties": {}}, "known_limit": "Where our DFT code holds a lanthanide's 4f shell in the core, it uses pslibrary's PAW files with an added f projector. That projector was set by agreement with VASP, so a repeat in VASP isn't wholly independent.", "caveats": ["The learned potential treated Ho as Y. DFT has Ho with its 4f shell in the core, so the edges leave out any 4f levels.", "By our own rule, a cell is partly crystallised if its cations' strongest Bragg peak is over half a perfect crystal's. Glassy ones have 0.15 to 0.4 of it, and some lie between.", "The hybrid's gaps of these glasses can miss those of real films by about 2 eV either way. Silica's is 9.9 eV against a measured 8.9 (Afanas'ev and Stesmans, 2000)."], "quench_ps": 13.8, "partly_crystallised": false, "density_g_cm3": 4.857, "optical_permittivity_zz": 4.843, "gap_ev": {"r2scan": 3.146, "hse06": 4.097, "dielectric_dependent_pbe0": 4.478, "dielectric_dependent_pbe0_with_vibrations": 4.414}, "cations": {"Ho": {"anions_around": 6.444, "median_bond_angstrom": 2.324}, "Sc": {"anions_around": 5.639, "median_bond_angstrom": 2.125}}, "largest_force_left_ev_angstrom": 0.028, "structure_from_learned_potential": {"lattice_angstrom": [[11.25, 0.0, 0.0], [0.0, 11.25, 0.0], [0.0, 0.0, 11.25]], "sites_fractional": [["Sc", 0.8928, 0.0353, 0.7568], ["Sc", 0.8332, 0.198, 0.4617], ["Ho", 0.3161, 0.7579, 0.7743], ["Sc", 0.4822, 0.8244, 0.3319], ["O", 0.739, 0.5533, 0.4383], ["Sc", 0.3066, 0.3532, 0.9477], ["Sc", 0.6407, 0.2342, 0.2168], ["Sc", 0.3899, 0.6369, 0.5116], ["N", 0.7762, 0.115, 0.8677], ["O", 0.4366, 0.991, 0.3284], ["O", 0.3497, 0.5772, 0.6781], ["Sc", 0.2204, 0.7238, 0.3095], ["N", 0.4546, 0.7473, 0.9277], ["Sc", 0.8587, 0.5326, 0.0147], ["N", 0.4172, 0.0033, 0.0451], ["O", 0.1638, 0.9411, 0.0932], ["O", 0.363, 0.3015, 0.7689], ["O", 0.2489, 0.863, 0.63], ["O", 0.626, 0.8106, 0.222], ["Sc", 0.6657, 0.6368, 0.2801], ["Sc", 0.8238, 0.9981, 0.013], ["Sc", 0.595, 0.8904, 0.7938], ["N", 0.2228, 0.2034, 0.0263], ["N", 0.6992, 0.0929, 0.1235], ["O", 0.9992, 0.5261, 0.3552], ["Sc", 0.2741, 0.2367, 0.1979], ["Sc", 0.5193, 0.8442, 0.0619], ["Sc", 0.9725, 0.9282, 0.4801], ["O", 0.98, 0.8849, 0.6636], ["Ho", 0.9476, 0.7201, 0.2742], ["Ho", 0.3252, 0.6262, 0.0469], ["O", 0.8101, 0.0964, 0.6106], ["O", 0.9573, 0.6393, 0.8994], ["N", 0.9333, 0.0704, 0.3638], ["O", 0.5192, 0.7583, 0.6927], ["O", 0.4692, 0.4637, 0.4875], ["Ho", 0.9052, 0.4865, 0.5361], ["O", 0.737, 0.3724, 0.118], ["O", 0.3697, 0.7839, 0.191], ["Sc", 0.492, 0.137, 0.4238], ["Ho", 0.0722, 0.7923, 0.9963], ["O", 0.6487, 0.915, 0.9625], ["O", 0.3903, 0.0598, 0.5463], ["O", 0.5453, 0.2674, 0.0465], ["Ho", 0.0322, 0.2632, 0.9725], ["Ho", 0.3992, 0.4475, 0.2996], ["O", 0.8327, 0.6109, 0.6781], ["Sc", 0.8583, 0.433, 0.2549], ["O", 0.954, 0.1175, 0.0743], ["N", 0.1484, 0.3792, 0.8557], ["Sc", 0.1268, 0.4852, 0.2036], ["O", 0.9836, 0.4135, 0.1182], ["O", 0.1847, 0.3393, 0.3186], ["O", 0.9797, 0.3098, 0.4627], ["O", 0.1879, 0.8866, 0.8644], ["Sc", 0.7518, 0.2635, 0.9666], ["Sc", 0.2671, 0.9547, 0.4763], ["O", 0.7378, 0.3275, 0.3544], ["Sc", 0.3115, 0.9705, 0.1924], ["O", 0.5475, 0.0652, 0.7854], ["N", 0.1253, 0.6672, 0.1586], ["Sc", 0.1545, 0.4429, 0.4737], ["Sc", 0.5772, 0.4456, 0.0402], ["Sc", 0.8919, 0.7637, 0.769], ["O", 0.3378, 0.7942, 0.4309], ["Sc", 0.4409, 0.4225, 0.6651], ["Sc", 0.4204, 0.1441, 0.6954], ["N", 0.8149, 0.5972, 0.1861], ["O", 0.9219, 0.8936, 0.8946], ["O", 0.0914, 0.8359, 0.3756], ["O", 0.9108, 0.8882, 0.1598], ["O", 0.6868, 0.5566, 0.9288], ["Sc", 0.1773, 0.2519, 0.7263], ["O", 0.5377, 0.5399, 0.1929], ["Sc", 0.1095, 0.1855, 0.424], ["Ho", 0.683, 0.7013, 0.5785], ["O", 0.2024, 0.649, 0.8948], ["Sc", 0.0928, 0.5361, 0.8045], ["N", 0.2927, 0.4389, 0.1222], ["Sc", 0.0368, 0.0268, 0.2031], ["O", 0.5396, 0.2511, 0.5888], ["O", 0.8726, 0.3864, 0.8996], ["O", 0.1191, 0.0439, 0.5399], ["Sc", 0.5668, 0.0931, 0.9856], ["O", 0.0412, 0.1343, 0.7849], ["O", 0.5982, 0.5232, 0.681], ["Sc", 0.691, 0.1995, 0.7071], ["O", 0.2122, 0.2938, 0.5569], ["O", 0.6615, 0.1114, 0.3812], ["O", 0.6477, 0.3237, 0.8352], ["N", 0.7747, 0.3498, 0.6153], ["Sc", 0.14, 0.9725, 0.7122], ["O", 0.552, 0.6956, 0.4309], ["N", 0.2655, 0.5672, 0.3906], ["Ho", 0.7597, 0.9694, 0.2854], ["O", 0.4431, 0.4954, 0.9255], ["O", 0.0762, 0.5159, 0.6257], ["Sc", 0.2578, 0.0381, 0.9523], ["O", 0.8317, 0.8196, 0.4144], ["O", 0.7424, 0.8402, 0.715], ["N", 0.2038, 0.0889, 0.2914], ["Sc", 0.54, 0.6168, 0.8345], ["O", 0.2691, 0.0917, 0.7735], ["Sc", 0.7514, 0.4545, 0.7669], ["Sc", 0.6464, 0.4016, 0.4991], ["O", 0.4571, 0.2563, 0.2907]]}, "structure_after_r2scan": {"lattice_angstrom": [[11.353, 0.079, -0.308], [0.079, 11.098, 0.097], [-0.308, 0.097, 11.008]], "sites_fractional": [["Sc", 0.9234, 0.0303, 0.7747], ["Sc", 0.8037, 0.1874, 0.4574], ["Ho", 0.316, 0.7405, 0.7743], ["Sc", 0.4784, 0.8322, 0.3037], ["O", 0.7383, 0.5442, 0.4364], ["Sc", 0.3274, 0.3317, 0.9907], ["Sc", 0.6192, 0.2317, 0.2084], ["Sc", 0.3706, 0.7076, 0.5105], ["N", 0.7925, 0.0963, 0.8657], ["O", 0.4604, 0.01, 0.2801], ["O", 0.314, 0.584, 0.6431], ["Sc", 0.2104, 0.7643, 0.2686], ["N", 0.4754, 0.7486, 0.9038], ["Sc", 0.8858, 0.5278, 0.0328], ["N", 0.4155, 0.0085, 0.009], ["O", 0.1695, 0.9212, 0.1221], ["O", 0.3506, 0.305, 0.7065], ["O", 0.2538, 0.8447, 0.6101], ["O", 0.6263, 0.8103, 0.2087], ["Sc", 0.6619, 0.6318, 0.2623], ["Sc", 0.8128, 0.9648, 0.0069], ["Sc", 0.5781, 0.8821, 0.7838], ["N", 0.2455, 0.1847, 0.0659], ["N", 0.6973, 0.0987, 0.109], ["O", 0.0193, 0.5496, 0.396], ["Sc", 0.2681, 0.266, 0.2442], ["Sc", 0.511, 0.8542, 0.0471], ["Sc", 0.946, 0.9416, 0.4929], ["O", 0.9847, 0.8741, 0.673], ["Ho", 0.9403, 0.7159, 0.2949], ["Ho", 0.3723, 0.6066, 0.0413], ["O", 0.8275, 0.0727, 0.6112], ["O", 0.9728, 0.6318, 0.9054], ["N", 0.9134, 0.0722, 0.3618], ["O", 0.4989, 0.7576, 0.6576], ["O", 0.4656, 0.447, 0.5034], ["Ho", 0.9266, 0.4645, 0.5516], ["O", 0.7361, 0.3504, 0.12], ["O", 0.3783, 0.769, 0.1614], ["Sc", 0.4952, 0.1366, 0.4149], ["Ho", 0.085, 0.7834, 0.9951], ["O", 0.6451, 0.9162, 0.9535], ["O", 0.3745, 0.0702, 0.5193], ["O", 0.5066, 0.2689, 0.0436], ["Ho", 0.0611, 0.2649, 0.0011], ["Ho", 0.4151, 0.4827, 0.3152], ["O", 0.8369, 0.5898, 0.6764], ["Sc", 0.8388, 0.415, 0.2712], ["O", 0.9497, 0.1223, 0.0744], ["N", 0.1761, 0.3629, 0.8724], ["Sc", 0.1285, 0.5031, 0.2358], ["O", 0.9927, 0.4053, 0.1462], ["O", 0.1879, 0.3637, 0.3674], ["O", 0.9249, 0.3173, 0.4076], ["O", 0.1974, 0.8774, 0.8597], ["Sc", 0.8033, 0.2237, 0.0003], ["Sc", 0.2305, 0.9824, 0.4495], ["O", 0.6946, 0.328, 0.3537], ["Sc", 0.3101, 0.0261, 0.1708], ["O", 0.5553, 0.0645, 0.7706], ["N", 0.0865, 0.6721, 0.1676], ["Sc", 0.1774, 0.505, 0.5089], ["Sc", 0.6027, 0.4169, 0.001], ["Sc", 0.8944, 0.7406, 0.7677], ["O", 0.3292, 0.8461, 0.3894], ["Sc", 0.4347, 0.4544, 0.6803], ["Sc", 0.4244, 0.1474, 0.6708], ["N", 0.8161, 0.5888, 0.1939], ["O", 0.9263, 0.8769, 0.8997], ["O", 0.0775, 0.8665, 0.3681], ["O", 0.8937, 0.8884, 0.168], ["O", 0.7172, 0.5461, 0.9288], ["Sc", 0.1755, 0.2495, 0.7293], ["O", 0.5362, 0.5374, 0.1649], ["Sc", 0.0766, 0.2194, 0.4314], ["Ho", 0.6828, 0.685, 0.5623], ["O", 0.2195, 0.6428, 0.9118], ["Sc", 0.1056, 0.5269, 0.8285], ["N", 0.2881, 0.4402, 0.14], ["Sc", 0.0257, 0.0159, 0.2223], ["O", 0.5659, 0.2208, 0.5749], ["O", 0.9018, 0.3754, 0.9147], ["O", 0.1025, 0.0635, 0.5512], ["Sc", 0.5661, 0.1034, 0.9638], ["O", 0.073, 0.1206, 0.8278], ["O", 0.6112, 0.5195, 0.6822], ["Sc", 0.7039, 0.1784, 0.7143], ["O", 0.098, 0.3316, 0.5816], ["O", 0.6609, 0.1031, 0.3706], ["O", 0.6663, 0.305, 0.8647], ["N", 0.7848, 0.3302, 0.6269], ["Sc", 0.1528, 0.9546, 0.696], ["O", 0.5319, 0.6888, 0.411], ["N", 0.2678, 0.6067, 0.3769], ["Ho", 0.7478, 0.9644, 0.2748], ["O", 0.464, 0.4964, 0.8924], ["O", 0.0764, 0.5576, 0.6541], ["Sc", 0.2508, 0.0401, 0.9278], ["O", 0.8155, 0.819, 0.4296], ["O", 0.7165, 0.7752, 0.7498], ["N", 0.1863, 0.1078, 0.308], ["Sc", 0.5898, 0.6311, 0.8277], ["O", 0.2814, 0.0846, 0.7559], ["Sc", 0.7728, 0.4352, 0.7789], ["Sc", 0.6414, 0.3949, 0.5154], ["O", 0.4438, 0.2717, 0.2996]]}, "run_times": ["r²SCAN and HSE06 on the channel in our DFT code, 2 runs (3 to 12 atoms): 24 to 45 s each on 16 vCPUs (AMD EPYC, Intel Xeon).", "melt and quench of the film with PET-MAD, 16 runs (139 atoms): 805 to 3,148 s each on 4 vCPUs (AMD EPYC, Intel Xeon).", "relaxation of the sheet on the film with PET-MAD and D3, 16 runs (175 atoms): 411 to 931 s each on 4 vCPUs (AMD EPYC).", "r²SCAN+rVV10 relaxation of the stack in our DFT code, 16 runs (175 atoms): 119 to 485 s each on 16 vCPUs (AMD EPYC, Intel Xeon).", "melt, quench and vibrations of the glass with PET-MAD, on its energy's gradient, 6 runs (106 atoms): 2,208 to 3,934 s each on 4 vCPUs (AMD EPYC, Intel Xeon).", "r²SCAN relaxation of the glass in our DFT code, 6 runs (106 atoms): 107 to 271 s each on 16 vCPUs (AMD EPYC).", "levels of the glass in our DFT code, once with HSE06 and twice with dielectric-dependent PBE0, 6 runs (106 atoms): 242 to 672 s each on 16 vCPUs (AMD EPYC, Intel Xeon)."]}